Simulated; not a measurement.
{"formula": "CaLa2CrO6", "space_group": "P-1", "property": "magnetic ordering temperature, exchange couplings and magnons", "method": {"name": "r²SCAN+U (U = 1 eV on Cr) fit to collinear orders' energies, with a classical Monte Carlo", "program": "The DFT code and UppASD 6.0.2", "known_error": "On oxides and fluorides with a U it was mostly too low, and came within a quarter of the measured ordering temperature for 7 of 9 in our first test but only 1 of 11 in a second, where it gave 0.1 to 2 times the measured one, and it was far too high for a ferromagnetic iodide."}, "notes": ["The couplings are from the energies of collinear orders, with the relaxed crystal held. 17 runs were made, in cells of up to 40 atoms. The k-meshes have 36 to 72 points.", "The magnons are from linear spin-wave theory without anisotropy.", "The Curie–Weiss temperature is much rougher than an ordering temperature, and can have the wrong sign where couplings compete.", "A coupling's neighbours are the number of such pairs that an atom of its first site has, on average.", "With the same couplings, quantum spins S would have mean-field and Curie–Weiss temperatures (S + 1)/S times as large as these classical ones.", "With a U the couplings and magnons may still be too strong. Classical spins order too low, which can hide that in the temperature.", "The remaining notes are on the crystal's structure and ground state.", "r²SCAN+U can choose the wrong magnetic order, or give one to a crystal that really has none.", "With a U, an order of the d orbitals can distort a crystal far more than it really does."], "structure": {"cell": {"a": 5.549, "b": 5.674, "c": 5.761, "alpha": 91.7, "beta": 118.74, "gamma": 118.54}, "sites": [["Ca", "1a", 0, 0, 0], ["La", "2i", 0.4906, 0.2494, 0.7283], ["Cr", "1g", 0, 0.5, 0.5], ["O", "2i", 0.1161, 0.808, 0.3412], ["O", "2i", 0.1283, 0.3397, 0.3283], ["O", "2i", 0.4467, 0.7196, 0.828]], "relaxed_in": "r²SCAN+U (U = 1 eV on Cr)", "starting_structure": "a calculated one from the Alexandria database"}, "values": {"neel_temperature_K": 5.3, "mean_field_temperature_K": 7.1, "curie_weiss_temperature_K": -4.0, "model_keeps_the_order": true, "magnon_bandwidth_meV": 2.2, "fastest_magnon_speed_km_per_s": 1.1, "slowest_magnon_speed_km_per_s": 0.6, "mean_spins_with_what_they_induce_μB": {"Cr": 2.0}, "chief_couplings": [{"pair": "Cr–Cr", "distance_Å": 5.55, "neighbours": 2, "spins": "parallel", "J_meV": 0.03}, {"pair": "Cr–Cr", "distance_Å": 5.67, "neighbours": 2, "spins": "opposed", "J_meV": -0.38}, {"pair": "Cr–Cr", "distance_Å": 5.74, "neighbours": 2, "spins": "opposed", "J_meV": -0.22}, {"pair": "Cr–Cr", "distance_Å": 5.77, "neighbours": 2, "spins": "parallel", "J_meV": 0.17}, {"pair": "Cr–Cr", "distance_Å": 5.77, "neighbours": 2, "spins": "opposed", "J_meV": -0.1}, {"pair": "Cr–Cr", "distance_Å": 5.77, "neighbours": 2, "spins": "opposed", "J_meV": -0.02}]}, "ground_state": {"method": "r²SCAN+U", "program": "dft", "energy_above_hull_meV_per_atom": 56, "magnetic_order": "antiferromagnetic"}, "notes_on_the_results": {"notes": ["They are fitted to E = −Σ J e·e over pairs of unit vectors, so a positive J favours parallel spins. There are 7 couplings, out to 8.0 Å, which take in those of longer bonds. Of the couplings, 1 is too small to tell from none, and taken as none. The fit misses the energies by 0.02 meV per spin, where those energies span 1.5 meV per spin.", "All of one atom's couplings add up to: Cr +1.84 meV. In such a sum each counts as positive where it favours this order. In the model, parallel spins lie 1.4 meV per spin above this order, with the structure held.", "In the model this order is stable against every small turn, so no spiral, canting or other order lies lower.", "The remaining notes are on the crystal's structure and ground state.", "The crystal's relaxation began in space group R-3 with 10 atoms in the primitive cell, and didn't keep that symmetry.", "In our tests on oxides of tetravalent or pentavalent Cr, so narrow a gap in r²SCAN with a U was typically a quarter of HSE06's. So it may be several times too narrow, though the only one that we could set against measurement was too wide."]}, "run_times": {"this_property": ["r²SCAN+U single point, 17 runs (spin-polarised): from 16 s (20 atoms, 72 k-points) to 1.9 min (40 atoms, 36 k-points) on 16 vCPUs (AMD EPYC), summing to 12 min.", "UppASD, classical Heisenberg Monte Carlo temperature scan with the model's ground state and spin waves (2 spins and 12 couplings per cell, supercells of some thousands of spins): 16 s on 16 vCPUs (Intel Xeon).", "Together these used 3.3 vCPU-hours."]}}